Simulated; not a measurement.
{"formula": "Zr5Si3", "space_group": "P6_3/mcm", "property": "optical response and colour of a metal", "method": {"name": "r²SCAN", "program": "dft", "known_error": "In our tests on 21 metals, its reflectance near 633 nm missed the measured one by 4 percentage points in the median, but by 19 to 28 in copper, TiN and AuAl₂, and in an earlier test by 38 in VN."}, "notes": ["The spectrum is that of independent particles, without local fields or spin–orbit coupling. The free electrons' damping isn't calculated, but taken as 0.1 eV. The transitions between bands are smeared by 0.1 eV, and their lifetimes, which would smooth peaks and dips, are left out.", "A reflectance is a flat surface's at normal incidence, and the colour is that of its mirror reflection in daylight. They and ε are means over polarisations. The film is free-standing and has that mean ε, and the sunlight is AM1.5G. The sphere is far smaller than the wavelength, and a value for a range is a mean over photon energy.", "The lowest plasmon is taken as the first energy at which ε₁ rises through zero with an ε₂ under 2, or under 5 if that zero is sharp. The strongest peak of energy loss can lie far higher. Over 8 eV ε₁ often grazes zero, so the plasmon can be many eV wide, and another zero could have counted. Its energy hasn't been tested against measurement."], "structure": {"cell": {"a": 7.997, "c": 5.573}, "sites": [["Zr", "4d", "1/3", "2/3", 0], ["Zr", "6g", 0.2543, 0, 0.25], ["Si", "6g", 0.6112, 0, 0.25]], "relaxed_in": "r²SCAN", "starting_structure": "a measured one from the Crystallography Open Database"}, "values": {"unscreened_plasma_energy_of_free_electrons_eV": 2.82, "least_unscreened_plasma_energy_over_polarisations_eV": 2.43, "polarisation_of_plasmon_and_onset": "along c", "lowest_plasmon_eV": 17.41, "interband_onset_eV": null, "reflectance_percent": {"450 nm": 52, "550 nm": 49, "633 nm": 53, "650 nm": 53}, "permittivity_at_633_nm": {"ε1": 2.7, "ε2": 22}, "interband_ε2": {"0.5 eV": 45, "0.75 eV": 37, "1 eV": 23, "1.25 eV": 25, "1.5 eV": 25, "2 eV": 21, "3 eV": 13, "5 eV": 10}, "colour_CIELAB": {"L*": 76, "a*": 2, "b*": -1, "C*": 2}, "sunlight_absorbed_by_an_opaque_piece_percent": 47, "daylight_through_a_10_nm_film_percent": 23, "width_of_hyperbolic_range_eV": 0.0, "absorption_of_a_small_sphere_in_water_um2_per_um3": {"400 to 700 nm": 14, "700 to 1350 nm": 4.7}, "mean_interband_ε2_from_800_to_2500_nm": 30}, "ground_state": {"method": "r²SCAN", "program": "dft", "energy_above_hull_meV_per_atom": 22, "magnetic_order": "none"}, "notes_on_the_results": {"notes": ["The free electrons' plasma energy is 2.82 eV (2.4 across c and 3.5 along c). The plasmon is given for light polarised along c, where the crystal conducts best. That polarisation's ε₁ first rises through zero at 1.09 eV, but with an ε₂ of 20 that is too damped to count as a plasmon. The lowest zero that is sharp, or has little loss, is the plasmon at 17.41 eV.", "Up to 8 eV, the mean ε₂ of the transitions between bands has a local peak of 11 at 5.2 eV. For light polarised along c, the ε₂ of the transitions between bands is already over 1 at 0.3 eV, the lowest energy that is looked at, so no onset is given. A clear window, in which it stays under 1 just above the plasmon, is looked for only where the plasmon lies under 5 eV.", "At 633 nm, depending on the polarisation, it reflects 51% across c and 56% along c, a contrast of 6 points by the unrounded values.", "The absorption of a small sphere of it in water has no strong, clear peak between 0.5 and 5 eV, but rises to 37 μm² per μm³ by 5 eV. The sphere's plasmon needs ε₁ near −3.5 and a small ε₂.", "From 5.25 eV to 6.26 eV, ε₁ is negative for one polarisation and positive for another, and that is the widest of several such stretches. But to count as hyperbolic it has to be larger in size than ε₂ in both, and no such range is 0.05 eV wide. Within that stretch it comes nearest at 5.58 eV, where ε is 1.3 + 10i across c and −1.2 + 10i along c."]}, "run_times": {"this_property": ["r²SCAN single point with independent-particle optics (16 atoms, 288 k-points, 139 empty bands): 27 min on 4 vCPUs (AMD EPYC)."]}}